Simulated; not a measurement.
{"formula": "NaPu(SO4)2", "space_group": "I-4", "property": "relaxed structure and formation energy", "method": {"name": "r²SCAN", "program": "dft", "known_error": "On compounds of Pa to Cm in our tests, with or without rVV10, it missed over 50 measured formation enthalpies by 0.07 to 0.08 eV per atom and 147 volumes by 2.2% on average."}, "notes": ["A learned potential took the relaxation's first steps, and DFT finished it. No distortion of lower symmetry was looked for, except any that an order of spins or orbitals brings, so the crystal may be unstable against one.", "The values with spin–orbit coupling rest on a further run, with no atom moved and the spins started along c. All the others leave it out. With Pa to Cm we haven't tested the coupling's effect on the formation energy against measurement, and it can differ much between functionals and between programs.", "The hull is built from a list of measured and predicted phases of these elements, in the same method. Most of those were relaxed by a learned potential and then loosely by DFT, which in a few left the potential's cell as it was.", "In our tests the cohesive energies of Th to Cm missed by up to 1 eV per atom.", "The density takes Pu's mass number as 244.", "A label such as S1 counts that element's sites, in the structure's order.", "Our list of phases has no other structure of this formula, so none was compared.", "A partly filled 5f shell has several states in r²SCAN, and a calculation can end in one that is up to 0.1 eV per atom above the lowest, with another gap and another ranking of the magnetic orders.", "The moments on plutonium are the spins alone, without the orbital moment, which opposes the spin and is usually as large or larger. The real moments on plutonium, and their order, may be quite different, or they may vanish. With five 5f electrons plutonium's real moment is about 1 μB at most, and with six it is zero, so a larger spin here doesn't mean a larger real moment.", "Plutonium has no stable isotope, so this crystal is radioactive.", "With spin–orbit coupling a gap in r²SCAN is usually too narrow, so it needn't be nearer the real one than the gap without.", "r²SCAN can choose the wrong magnetic order, or give one to a crystal that really has none."], "caution": "Some of these results are doubtful; see the notes after them.", "values": {"formation_energy_eV_per_atom": -2.111, "energy_above_hull_meV_per_atom": 0, "cohesive_energy_eV_per_atom": 4.86, "band_gap_eV": 0.83, "gap_is_direct": false, "least_direct_gap_eV": 0.9, "density_g_per_cm3": 5.44, "volume_Å3_per_atom": 11.69, "magnetic_order": "ferromagnetic", "kind_of_order_is_decided_in_this_method": false, "net_moment_μB_per_formula_unit": 5.0, "formation_energy_with_spin_orbit_eV_per_atom": -2.1, "band_gap_with_spin_orbit_eV": 0.72, "dimensions_of_bonding": 3, "is_polar": false, "nearest_neighbours_Å": {"S–O": 1.48, "Pu–O": 2.5, "Na–O": 2.52}, "neighbours": {"Na": "8 O (4 at 2.52 and 4 at 2.53 Å) [NaO₈ triangular dodecahedron]", "Pu": "8 O at 2.50 Å [PuO₈ triangular dodecahedron; 4 more O at 3.35 Å]", "S1": "4 O at 1.48 Å", "S2": "4 O at 1.48 Å", "O1": "1 S at 1.48 Å, 1 Pu at 2.50 Å and 1 Na at 2.52 Å", "O2": "1 S at 1.48 Å, 1 Pu at 2.50 Å and 1 Na at 2.53 Å"}, "shortest_distances_of_other_pairs_Å": {"Na–Pu": 3.79}, "lowest_mixture_of_other_formulas": [{"formula": "Pu2(SO4)3", "space_group": "C2/c", "share_of_atoms": 0.708, "formation_energy_eV_per_atom": -2.158, "structure_is_by_analogy": true}, {"formula": "Na2SO4", "space_group": "Fddd", "share_of_atoms": 0.292, "formation_energy_eV_per_atom": -1.969, "structure_is_from": "the Materials Project"}], "energy_above_that_mixture_meV_per_atom": -7}, "structure": {"cell": {"a": 4.929, "c": 11.542}, "sites": [["Na", "2a", 0, 0, 0], ["Pu", "2c", 0, 0.5, 0.25], ["S", "2b", 0, 0, 0.5], ["S", "2d", 0, 0.5, 0.75], ["O", "8g", 0.1019, 0.2694, 0.8201], ["O", "8g", 0.0995, 0.7731, 0.4272]], "relaxed_in": "r²SCAN", "before_relaxation": {"source": "a calculated one from the Open Quantum Materials Database", "space_group": "I-4", "cell": {"a": 4.901, "c": 11.408}, "sites": [["Na", "2a", 0, 0, 0], ["Pu", "2c", 0, 0.5, 0.25], ["S", "2b", 0, 0, 0.5], ["S", "2d", 0, 0.5, 0.75], ["O", "8g", 0.1036, 0.2692, 0.8215], ["O", "8g", 0.1053, 0.773, 0.4266]]}}, "notes_on_the_results": {"notes": ["The lowest orders that were compared lie within 1 meV per magnetic atom of each other, so in this method the crystal would order only below about 10 K, if at all, unless other pairs of spins couple more strongly.", "Through its 8 O, Na shares edges with 4 Pu, and corners with 8 S. Through its 8 O, Pu shares edges with 4 Na, and corners with 8 S. Through its 4 O, each S shares corners with 4 Na and 4 Pu.", "The formation energy is relative to bcc Na, distorted δ-Pu (not its usual form, antiferromagnetic in r²SCAN, unlike the real metal), orthorhombic S₈ and O₂ molecules.", "The magnetic order is undecided, since the lowest states are too close to rank with confidence.", "The gap depends on the order: in r²SCAN and on the same k-points, another state, with opposed spins and no net moment, has a gap that is 0.06 eV wider.", "A distortion to a lower symmetry strains the crystal by up to 2.3% and shifts atoms by up to 0.10 Å, which is averaged out in the structure that is given. Before that averaging, Pu has 8 O (2 at 2.44, 4 at 2.51 and 2 at 2.55 Å).", "The band gap is indirect, from the zone-boundary point k = (0.5, 0.5, 0) to Γ. Both edges of the gap belong to the majority spin. The least direct gap within one spin lies at Γ. r²SCAN puts the filled 5f levels of plutonium too high and the empty ones too low, so the real gap may be much wider than r²SCAN's, as it was by 1.5 to 2 eV in our tests of three dioxides. Here k is in the reciprocal axes of the conventional cell."]}, "run_times": {"relaxation_and_ground_state": ["The learned potential PET-OMat, first guess at the structure, which DFT may not use (12 atoms): 8 s on 4 vCPUs (AMD EPYC).", "r²SCAN single point, 11 runs (12 atoms, spin-polarised): from 27 s (75 k-points, light settings) to 2.0 min (6×6×6 k-mesh, light settings) on 4 vCPUs (Intel Xeon), summing to 13 min.", "r²SCAN single point, 14 runs (spin-polarised): from 16 s (24 atoms, 45 k-points, light settings) to 33 min (48 atoms, 128 k-points) on 16 vCPUs, summing to 69 min.", "r²SCAN relaxation, 2 runs (12 atoms, spin-polarised): 84 s (256 k-points, 7 steps) and 6.9 min (144 k-points, 27 steps) on 16 vCPUs (Intel Xeon).", "r²SCAN relaxation, 2 runs (spin-polarised): 8.6 min (24 atoms, 90 k-points, 8 steps) and 25 min (48 atoms, 36 k-points, 14 steps) on 32 vCPUs (Intel Xeon).", "r²SCAN relaxation, with its SCF unconverged, 2 runs (spin-polarised): 2.2 min (24 atoms, 90 k-points) and 3.3 min (48 atoms, 36 k-points) on 16 vCPUs (Intel Xeon).", "r²SCAN single point with band energies, 2 runs (12 atoms, 288 k-points, spin-polarised): 60 s (bands at 26 k-points) and 83 s (bands at 263 k-points) on 16 vCPUs (Intel Xeon).", "r²SCAN single point with band energies (12 atoms, 75 k-points, bands at 16 k-points, spin-polarised): 96 s on 4 vCPUs (Intel Xeon).", "r²SCAN+SOC single point with band energies, 2 runs (12 atoms, 75 k-points): 3.3 min (bands at 16 k-points) and 4.4 min (with a search for the band edges over many further k-points) on 16 vCPUs (Intel Xeon).", "Together these used 43 vCPU-hours."]}}